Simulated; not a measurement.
{"material": "amorphous SiO₂/largely crystalline HfO₂ with an oxide layer of 75% In and 25% V", "family": "dipole layers between amorphous silica and largely crystalline hafnia", "design": {"dopant": "In", "codopant": "V", "share": 25}, "added_cations_1e14_per_cm2": {"In": 5.44, "V": 1.81}, "method": "Learned potentials made this structure. NEP89 quenched the two films, and PET-MAD relaxed them, and then, with every mass set to 25 u, melted the middle of the stack at 5000 K, held it at 3200 K for 4.5 ps, cooled it to 1400 K in 9 ps and then to 100 K, and relaxed it. r²SCAN at 500 eV (PAW, Γ point, dipole correction) then relaxed it for up to 12 steps, towards 0.12 eV/Å. Atoms tagged 0 stayed where the potentials put them, and those tagged 2 moved as one body. The undoped stacks' and crystalline oxides' values were calculated beforehand in the DFT code, with the same PAW files. A threshold shift is the vacuum step of a blank, which is the same stack with a layer of HfO₂, less this stack's.", "check_against_measurements": "This method missed its check: for six elements, differences between mean shifts were 0.32 V off, where 0.25 was allowed and predicting no change gives 0.44. That supports a large change's direction, and not its size. The other quantities are unchecked. No measured shift was compared for In. No measured shift was compared for V.", "limits": "There is no silicon channel, gate metal or fixed charge, and the layer was put at the interface by hand. The potentials have no explicit long-range electrostatics. PET-MAD's energies favour large dipoles more than r²SCAN's do, so it probably exaggerates differences between layers. The slab's free faces can set its gap. The melt's height is fixed by an assumed volume for each oxide, which the added thickness mostly repeats.", "note": "This is one small glass. Its step scatters from glass to glass by 0.6 to 1.2 V, depending on the layer, so only the mean of many is a prediction. A state's shares are as the DFT code divides it among the atoms, and another division would give other shares.", "zero_of_the_shifts": "The blank only adds HfO₂ to HfO₂, which should shift nothing, yet its vacuum step lies 0.26 ± 0.05 V from that of the stack with no layer, for an unknown cause. So the zero of these shifts is unsure by about that much, and those from the blank were mostly more negative than the measured ones. This layer's mean shift is negative from the blank and positive from the stack with no layer, so the calculation doesn't show which way it moves a threshold.", "threshold_shift_of_all_cells_V": {"mean": -0.093, "standard_error": 0.066, "cells": 123, "mean_from_the_stack_with_no_layer": 0.174}, "r2SCAN": {"vacuum_step_hafnia_less_silica_eV": -2.219, "slab_gap_eV": 2.621, "highest_filled_state_shares": {"O": 0.95, "Si": 0.03, "Hf": 0.0, "In": 0.01, "V": 0.0}, "lowest_empty_state_shares": {"O": 0.28, "Si": 0.0, "Hf": 0.04, "In": 0.02, "V": 0.66}, "threshold_shift_V": -0.167, "largest_force_left_eV_per_angstrom": 0.573, "dopants": {"In": {"effective_coordination_number": 4.69, "oxygen_bond_angstrom": 2.132, "share_of_its_oxygens_on_Si": 0.44, "share_of_its_oxygens_on_Hf": 0.56}, "V": {"effective_coordination_number": 3.74, "oxygen_bond_angstrom": 1.708, "share_of_its_oxygens_on_Si": 0.12, "share_of_its_oxygens_on_Hf": 0.5}}, "Si_O_Si_bridges": 40, "oxygens_on_one_Si": 17, "O_O_bonds": 0}, "structure_from_the_learned_potentials": {"cell_angstrom": [10.5, 10.5, 29.0], "elements": "O Si Si Si O O O Si O O O Si Si O Si O Si Si Si O Si O O Si O O O Si Si O O O O O Si O O Si O O Si O O O O Si O O Si O O O O Si O Si O O O Si Si O O Si O O O O O O O O Hf O O Hf O O O O Hf O O Hf Hf O Hf O O O Hf O Hf O O O O O Hf O Hf O O O Hf O O Hf O O Hf Hf O O Hf O O O O Hf Hf O O O O Hf O Hf O O Hf O O O Hf O O O Hf O Hf O O Hf In In O O O O V O O O In V O O O In O In In O O O", "tags": "1110001111100100011011100101100111000101100000110010101100000111001000012121221112122112221111122121211122121111212222112211112222121122222211211111111111111111111111", "positions_angstrom": [[3.362, 5.735, 11.66], [4.298, 4.457, 11.295], [6.334, 7.498, 9.0], [1.159, 3.825, 5.826], [6.919, 7.622, 5.842], [6.469, 1.469, 6.063], [10.148, 4.091, 9.739], [8.929, 3.59, 10.695], [7.552, 2.083, 15.585], [7.766, 0.567, 11.063], [7.393, 7.362, 15.268], [8.874, 3.632, 6.152], [10.361, 4.846, 8.327], [4.337, 3.498, 19.106], [3.841, 4.795, 5.63], [1.033, 4.197, 7.413], [7.846, 0.888, 6.741], [7.212, 1.31, 9.693], [4.714, 10.13, 9.698], [4.77, 3.497, 5.231], [7.093, 5.782, 11.51], [10.117, 0.795, 10.101], [1.357, 0.512, 18.05], [8.081, 8.376, 6.726], [1.217, 0.791, 8.063], [8.415, 4.892, 11.482], [1.856, 8.238, 7.244], [3.267, 6.765, 12.952], [0.68, 10.354, 9.327], [8.982, 2.022, 6.445], [10.392, 9.069, 8.696], [4.908, 0.77, 13.987], [5.53, 8.691, 9.773], [7.233, 6.859, 12.706], [2.26, 1.358, 6.96], [3.602, 4.779, 7.229], [3.718, 9.927, 8.453], [9.331, 0.927, 11.504], [2.317, 4.683, 5.038], [7.707, 2.862, 9.859], [2.585, 6.496, 16.844], [7.567, 8.204, 8.285], [1.594, 2.268, 5.811], [10.159, 4.002, 5.2], [4.715, 6.122, 5.308], [6.066, 3.047, 6.114], [5.813, 4.847, 11.692], [5.639, 0.972, 9.532], [0.318, 7.854, 7.719], [0.245, 6.421, 8.493], [1.659, 9.736, 10.437], [8.157, 9.908, 6.184], [1.779, 8.481, 20.291], [4.162, 3.597, 8.172], [9.409, 2.528, 11.828], [7.836, 7.905, 13.795], [7.372, 3.883, 5.59], [3.384, 2.216, 7.772], [7.768, 0.681, 8.326], [3.17, 9.232, 7.077], [5.41, 7.195, 6.318], [4.099, 4.02, 9.737], [6.917, 6.522, 10.107], [2.587, 7.011, 20.037], [5.585, 6.609, 7.833], [2.811, 0.039, 6.184], [4.141, 10.38, 11.174], [9.612, 7.793, 6.598], [8.996, 4.578, 7.474], [4.389, 8.449, 6.386], [5.712, 3.369, 7.686], [10.439, 9.23, 16.513], [4.068, 10.479, 23.534], [1.623, 5.338, 16.177], [5.541, 10.48, 22.149], [2.487, 10.384, 19.65], [2.776, 8.737, 23.906], [8.061, 6.978, 21.954], [8.834, 8.916, 18.812], [7.103, 9.329, 13.489], [0.108, 2.093, 18.027], [8.064, 3.479, 21.956], [9.818, 6.639, 16.565], [4.069, 3.48, 23.536], [6.653, 5.232, 22.44], [4.125, 7.231, 19.682], [0.102, 5.358, 18.012], [5.536, 6.981, 22.146], [10.47, 1.729, 23.957], [10.469, 8.731, 23.959], [1.825, 9.683, 16.445], [1.515, 3.581, 18.078], [8.058, 3.411, 19.862], [8.115, 9.974, 15.848], [1.935, 5.431, 20.344], [2.815, 10.481, 21.948], [5.216, 8.728, 23.962], [1.884, 6.648, 18.332], [9.321, 3.479, 23.537], [6.934, 7.313, 17.935], [1.402, 5.234, 22.435], [1.606, 1.776, 20.256], [4.126, 6.105, 14.132], [0.21, 1.656, 15.94], [1.406, 1.732, 22.433], [0.285, 6.983, 22.144], [6.763, 8.747, 20.365], [6.656, 1.73, 22.442], [6.58, 0.096, 18.075], [9.872, 3.816, 19.26], [8.609, 8.273, 16.898], [7.811, 7.058, 19.766], [5.541, 3.481, 22.15], [4.194, 0.733, 19.624], [1.405, 8.732, 22.432], [0.29, 10.482, 22.143], [10.467, 5.231, 23.959], [5.214, 5.231, 23.962], [0.011, 4.907, 14.119], [2.589, 3.53, 19.807], [9.318, 6.98, 23.536], [8.067, 10.474, 21.956], [3.161, 9.312, 17.973], [2.092, 7.718, 15.889], [7.113, 5.182, 20.251], [7.804, 10.406, 19.647], [2.813, 3.482, 21.952], [9.323, 10.478, 23.536], [8.027, 5.232, 23.91], [8.03, 1.732, 23.911], [0.407, 6.687, 14.709], [2.773, 5.236, 23.906], [4.177, 6.391, 17.006], [9.944, 0.079, 12.715], [6.654, 8.73, 22.44], [2.809, 6.99, 21.95], [0.288, 3.482, 22.144], [2.777, 1.733, 23.905], [4.066, 6.982, 23.535], [5.217, 1.73, 23.962], [5.369, 1.867, 18.55], [9.119, 1.396, 19.151], [8.027, 8.73, 23.912], [6.132, 0.215, 15.843], [9.882, 10.494, 14.777], [0.928, 3.464, 15.162], [1.686, 7.107, 13.191], [6.818, 4.696, 15.712], [3.762, 8.31, 12.671], [2.865, 2.812, 14.72], [3.601, 1.976, 13.454], [9.454, 7.97, 13.955], [2.379, 1.204, 12.708], [6.793, 1.78, 20.282], [1.949, 9.596, 12.428], [7.748, 3.506, 16.412], [9.576, 6.412, 19.274], [5.286, 8.964, 16.079], [7.078, 3.226, 18.041], [4.992, 8.241, 18.088], [1.55, 9.963, 14.475], [5.346, 9.661, 12.611], [5.584, 6.436, 15.493], [9.505, 3.835, 16.769], [4.064, 3.165, 12.251], [4.905, 1.512, 16.698]]}, "structure_after_r2SCAN": {"cell_angstrom": [10.5, 10.5, 29.0], "elements": "O Si Si Si O O O Si O O O Si Si O Si O Si Si Si O Si O O Si O O O Si Si O O O O O Si O O Si O O Si O O O O Si O O Si O O O O Si O Si O O O Si Si O O Si O O O O O O O O Hf O O Hf O O O O Hf O O Hf Hf O Hf O O O Hf O Hf O O O O O Hf O Hf O O O Hf O O Hf O O Hf Hf O O Hf O O O O Hf Hf O O O O Hf O Hf O O Hf O O O Hf O O O Hf O Hf O O Hf In In O O O O V O O O In V O O O In O In In O O O", "tags": "1110001111100100011011100101100111000101100000110010101100000111001000012121221112122112221111122121211122121111212222112211112222121122222211211111111111111111111111", "positions_angstrom": [[3.212, 5.611, 11.606], [4.153, 4.322, 11.305], [6.326, 7.493, 8.994], [1.159, 3.825, 5.826], [6.919, 7.622, 5.842], [6.469, 1.469, 6.063], [10.129, 4.112, 9.757], [8.905, 3.585, 10.695], [6.922, 1.782, 15.407], [7.709, 0.567, 11.015], [7.076, 7.136, 15.188], [8.874, 3.632, 6.152], [10.361, 4.846, 8.327], [3.68, 3.406, 18.758], [3.841, 4.795, 5.63], [1.033, 4.197, 7.413], [7.846, 0.888, 6.741], [7.172, 1.331, 9.66], [4.727, 10.147, 9.674], [4.77, 3.497, 5.231], [6.929, 5.654, 11.452], [10.116, 0.775, 10.112], [0.613, 0.086, 17.897], [8.081, 8.376, 6.726], [1.217, 0.791, 8.063], [8.317, 4.859, 11.488], [1.856, 8.238, 7.244], [2.974, 6.623, 12.888], [0.675, 10.351, 9.313], [8.982, 2.022, 6.445], [10.392, 9.069, 8.696], [4.535, 0.519, 13.949], [5.541, 8.698, 9.774], [6.888, 6.763, 12.624], [2.26, 1.358, 6.96], [3.602, 4.779, 7.229], [3.718, 9.927, 8.453], [9.255, 0.9, 11.462], [2.317, 4.683, 5.038], [7.698, 2.87, 9.833], [2.096, 6.146, 16.741], [7.567, 8.204, 8.285], [1.594, 2.268, 5.811], [10.159, 4.002, 5.2], [4.715, 6.122, 5.308], [6.066, 3.047, 6.114], [5.696, 4.659, 11.639], [5.607, 1.011, 9.463], [0.318, 7.854, 7.719], [0.245, 6.421, 8.493], [1.629, 9.68, 10.42], [8.157, 9.908, 6.184], [1.012, 8.117, 20.076], [4.162, 3.597, 8.172], [9.371, 2.494, 11.817], [7.5, 7.735, 13.745], [7.372, 3.883, 5.59], [3.384, 2.216, 7.772], [7.768, 0.681, 8.326], [3.17, 9.232, 7.077], [5.41, 7.195, 6.318], [4.015, 3.935, 9.737], [6.819, 6.432, 10.065], [1.865, 6.647, 19.832], [5.585, 6.609, 7.833], [2.811, 0.039, 6.184], [4.137, 10.412, 11.128], [9.612, 7.793, 6.598], [8.996, 4.578, 7.474], [4.389, 8.449, 6.386], [5.712, 3.369, 7.686], [9.966, 8.838, 16.346], [3.251, 10.084, 23.303], [1.18, 4.979, 16.041], [4.723, 10.085, 21.918], [1.728, 10.095, 19.506], [1.958, 8.342, 23.676], [7.243, 6.583, 21.724], [8.168, 8.597, 18.762], [6.78, 9.19, 13.531], [-0.563, 1.736, 17.909], [7.246, 3.084, 21.725], [9.399, 6.281, 16.355], [3.251, 3.084, 23.306], [5.835, 4.837, 22.21], [3.404, 6.962, 19.571], [-0.476, 4.982, 17.825], [4.718, 6.586, 21.916], [9.652, 1.334, 23.726], [9.651, 8.336, 23.729], [1.356, 9.334, 16.337], [0.872, 3.178, 17.897], [7.386, 3.037, 19.65], [7.642, 9.713, 15.96], [1.214, 5.011, 20.1], [1.998, 10.085, 21.718], [4.399, 8.333, 23.732], [1.261, 6.338, 18.166], [8.503, 3.084, 23.307], [6.29, 6.953, 17.707], [0.584, 4.839, 22.204], [0.662, 1.41, 20.039], [3.846, 6.038, 14.086], [-0.354, 1.392, 15.806], [0.588, 1.336, 22.203], [-0.533, 6.588, 21.914], [5.943, 8.347, 20.109], [5.838, 1.334, 22.212], [5.724, -0.312, 18.034], [9.21, 3.492, 19.124], [8.214, 7.904, 16.845], [7.082, 6.655, 19.55], [4.723, 3.086, 21.919], [3.153, 0.989, 19.505], [0.587, 8.337, 22.202], [-0.528, 10.086, 21.913], [9.649, 4.836, 23.729], [4.396, 4.836, 23.732], [-0.368, 4.596, 13.973], [1.988, 3.068, 19.587], [8.501, 6.585, 23.306], [7.249, 10.078, 21.726], [2.679, 9.17, 17.942], [1.625, 7.388, 15.797], [6.394, 4.8, 20.031], [7.07, 10.067, 19.495], [1.996, 3.087, 21.722], [8.506, 10.082, 23.305], [7.209, 4.837, 23.68], [7.212, 1.337, 23.681], [0.022, 6.377, 14.547], [1.956, 4.841, 23.675], [3.664, 6.12, 16.98], [9.76, -0.028, 12.682], [5.836, 8.335, 22.209], [1.991, 6.594, 21.72], [-0.53, 3.087, 21.914], [1.959, 1.338, 23.675], [3.248, 6.587, 23.304], [4.399, 1.334, 23.732], [4.653, 1.698, 18.361], [8.326, 1.087, 18.94], [7.209, 8.334, 23.682], [5.618, -0.11, 15.761], [9.354, 10.194, 14.714], [0.53, 3.11, 14.99], [1.363, 6.835, 13.103], [6.295, 4.473, 15.562], [3.361, 8.201, 12.575], [2.497, 2.536, 14.649], [3.317, 1.778, 13.378], [9.123, 7.818, 13.835], [2.127, 1.027, 12.571], [6.017, 1.438, 20.079], [1.528, 9.456, 12.41], [7.128, 3.213, 16.232], [8.818, 6.104, 18.887], [4.771, 8.62, 15.939], [6.4, 2.922, 17.851], [4.456, 8.051, 18.115], [1.186, 9.757, 14.438], [5.027, 9.409, 12.571], [5.182, 6.369, 15.581], [8.851, 3.512, 16.648], [3.848, 3.047, 12.273], [4.306, 1.183, 16.542]]}, "run_times": ["melt and quench of 2 cells with the learned potential PET-MAD, 64 runs (166 atoms): 2,128 to 5,548 s each on 4 vCPUs (AMD EPYC, Intel Xeon).", "r²SCAN relaxation, 127 runs (166 atoms): 118 to 1,987 s each on 16 vCPUs (AMD EPYC, Intel Xeon).", "HSE06 single point, 4 runs (166 atoms): 522 to 996 s each on 16 vCPUs (AMD EPYC, Intel Xeon)."]}